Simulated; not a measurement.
{"formula": "MnCo6In5", "space_group": "Cmmm", "property": "Bader charges", "method": {"name": "r²SCAN, with Bader's analysis of the density", "program": "our DFT code", "known_error": "In our tests on over 100 crystals, our DFT code's and VASP's mean charges of an element differed by 0.01 e in the median, and by about 0.3 e at most, in perchlorates, where our DFT code's match a calculation with all the electrons."}, "notes": ["A Bader charge is not an oxidation state: in a salt it's usually smaller, and in an alloy it also counts how the atoms share the space.", "Our own script averages the atoms' charges, and gives any maximum of the density on a bond between two like atoms of a non-metal or metalloid to those atoms.", "Electrons between the atoms, as in an electride, count as an atom's unless the density has a maximum there.", "The remaining notes are on the crystal's structure and ground state.", "r²SCAN puts the magnetic metals Cr, Fe and Co too low in energy beside many of their compounds, so one that has been made can seem unstable, most of all where that element is among its competing phases.", "r²SCAN can give a metal moments that are too large, or that the real one lacks, and can choose the wrong order."], "caution": "The crystal's structure or ground state is in some doubt; see the notes after the results.", "structure": {"cell": {"a": 4.405, "b": 13.22, "c": 6.101}, "sites": [["Mn", "2a", 0, 0, 0], ["Co", "4l", 0, 0.5, 0.2499], ["Co", "8n", 0, 0.1658, 0.2439], ["In", "2d", 0, 0, 0.5], ["In", "4i", 0, 0.34, 0], ["In", "4j", 0, 0.3334, 0.5]], "relaxed_in": "r²SCAN", "starting_structure": "a guess, made by putting other elements into a known structure and scaling its cell"}, "values": {"mean_charges_e": {"Mn": 0.56, "Co": -0.3, "In": 0.25}, "mean_basin_volumes_Å3": {"Mn": 12.2, "Co": 13.9, "In": 16.4}}, "ground_state": {"method": "r²SCAN", "program": "our DFT code", "energy_above_hull_meV_per_atom": 179, "magnetic_order": "antiferromagnetic", "kind_of_order_is_decided_in_this_method": false}, "notes_on_the_results": {"notes": ["The remaining notes are on the crystal's structure and ground state.", "The magnetic order is undecided, since the lowest states are too close to rank with confidence."]}, "run_times": {"this_property": ["Our DFT code, r²SCAN single point with Bader charges (24 atoms, 288 k-points, spin-polarised): 3.7 min on 16 vCPUs (Intel Xeon)."]}}